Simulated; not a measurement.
{"formula": "TlCoZrS3", "space_group": "P2_1/m", "property": "effective masses", "method": {"name": "r²SCAN without spin–orbit coupling or phonons, as the bare bands' conductivity masses, averaged over each edge's carriers at 300 K", "program": "The DFT code and BoltzTraP2 26.3.1", "known_error": "We have no test on magnets or on bands as narrow as its holes', whose masses depend strongly on the functional, and whose real carriers often hop as small polarons."}, "notes": ["A carrier's mass is the harmonic mean over directions.", "The distance to the next band is the least at one k-point, among the states within 0.1 eV of the edge.", "The moments are held in their order, which a real crystal may have lost at 300 K. Another order, even of nearly the same energy, can halve or double a heavy mass.", "Values are capped at 50 mₑ. A heavier mass is only rough, and the interpolation's noise can make it far too light.", "The remaining notes are on the crystal's structure and ground state.", "r²SCAN's large moments can open a gap in a chalcogenide or pnictide of Fe, Co or Ni that is really a metal, as FeSe is, though a real gap may also be over twice as wide.", "r²SCAN can choose the wrong magnetic order, or give one to a crystal that really has none."], "caution": "Some of these results are doubtful; see the notes after them.", "structure": {"cell": {"a": 8.539, "b": 3.687, "c": 9.286, "beta": 112}, "sites": [["Tl", "2e", 0.231, 0.25, 0.2464], ["Co", "2e", 0.0776, 0.25, 0.6093], ["Zr", "2e", 0.6909, 0.25, 0.1632], ["S", "2e", 0.1123, 0.25, 0.8648], ["S", "2e", 0.5329, 0.25, 0.8555], ["S", "2e", 0.7907, 0.25, 0.4542]], "relaxed_in": "r²SCAN", "starting_structure": "a calculated one from the Alexandria database"}, "values": {"electron_mass_mₑ": 0.93, "electron_masses_by_direction_mₑ": {"along b": 0.45, "normal to the bc plane": 1.7, "along c": 2.6}, "electron_density_of_states_mass_mₑ": 1.1, "effective_density_of_conduction_states_at_300_K_per_cm3": 3e+19, "distance_to_the_next_conduction_band_of_its_spin_eV": 0.0, "hole_mass_mₑ": 5.4, "hole_masses_by_direction_mₑ": {"along b": 2.0, "at 2° from [101]": 25, "at 7° from [10−1]": "over 50"}, "hole_density_of_states_mass_mₑ": 9.3, "effective_density_of_valence_states_at_300_K_per_cm3": 7.1e+20, "distance_to_the_next_valence_band_of_its_spin_eV": 0.0}, "ground_state": {"method": "r²SCAN", "program": "dft", "energy_above_hull_meV_per_atom": 0, "magnetic_order": "antiferromagnetic"}, "notes_on_the_results": {"notes": ["Holes: 1.97 mₑ along b, 24.9 at 2° from [101] and 88 at 7° from [10−1], with a harmonic mean of 5.36. Their density-of-states mass, with all bands and valleys, is 9.33 mₑ. At the edge's own wavevector, the next band of its spin lies 0.05 eV lower. Among the states within 0.1 eV of the edge, that vertical distance falls to zero.", "The gap of these bands, 0.62 eV, is well under HSE06's, 1.09, but HSE06 can overstate the gaps of such compounds, so either may be the nearer.", "The magnetic cell is twice as large as the crystal's primitive cell. That folds the bands, so the next band can be the same one, brought from another wavevector.", "The remaining notes are on the crystal's structure and ground state.", "Against the structure on which the magnetic orders were first compared, the lowest one's relaxation strains the crystal by up to 1.3% and shifts atoms by up to 0.11 Å."]}, "run_times": {"this_property": ["r²SCAN single point with band energies, 7 runs (24 atoms, 72 k-points, spin-polarised): from 12 s (bands at 1 k-point) to 5.2 min (bands at 320 k-points) on 16 vCPUs, summing to 16 min.", "BoltzTraP2, band interpolation and Boltzmann transport (24 atoms, 16 bands, 502 irreducible k-points): 18 s on 4 vCPUs (AMD EPYC).", "Together these used 4.3 vCPU-hours."]}}